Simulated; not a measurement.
{"material": "Sb(0001) on Si-ended W₅Si₃(110) (W₅Si₃ structure)", "family": "metal films on silicides and a germanide", "design": {"metal": "Sb(0001)", "substrate": "W5Si3(110):Si"}, "interface": "Sb(0001) on Si-ended W₅Si₃(110) (W₅Si₃ structure)", "metal_structure": "α-arsenic", "model": "A clean film on a clean face, at 0 K. It is strained to a common cell with at least six of its atoms to a layer, and never to a smaller one or a multiple of that, even where the two lattices match, so it usually meets the face at many different sites. The work of adhesion is the work to part them, or twice the metal's surface energy if that is less. The contact angle follows from it by the Young–Dupré equation.", "method": "r²SCAN+rVV10 with PAW at 450 eV, in the DFT code. The learned potential PET-MAD searched for the face's reconstruction and the film's placing, and DFT relaxed the lowest that it found, with the ceramic's lower half held and the film's outer layers rigid. There is no dipole correction. Each material's crystal and surface energy, and an insulator's band edges, were calculated once beforehand, and aren't among this design's timed runs.", "check_against_measurements": {"summary": "No measurement of wetting was found for these crystals, so the values are unchecked. On insulating oxides and halides, the same method's changes were 0.73 J/m² off, against 0.84 for predicting none.", "properties": {}}, "warnings": ["This face's ending names its highest atoms, or an ionic crystal's highest cation, which needn't make up its whole outer plane.", "To fit the cell, the film is strained by over 7% in one direction, far more than a thick film would hold. The work to part is that strained film's, while the metal's surface energy, which sets the contact angle and caps the work of adhesion, is the unstrained one."], "work_of_adhesion_J_per_m2": 0.6, "work_to_part_J_per_m2": 0.88, "work_to_part_before_sides_relax_J_per_m2": 1.27, "work_to_part_by_PET_MAD_J_per_m2": 0.39, "given_back_as_sides_relax_J_per_m2": {"film": 0.33, "ceramic": 0.07}, "contact_angle_degrees": 0, "metal_surface_energy_J_per_m2": 0.3, "ceramic_surface_energy_mean_of_both_faces_J_per_m2": 2.75, "first_layer_above_highest_ceramic_atom_angstrom": 1.9, "first_layer_to_nearest_ceramic_atom": {"Sb–W": {"least_angstrom": 2.75, "mean_angstrom": 3.46, "film_atoms": 8, "film_atoms_near_the_least": 4, "near_means_within_angstrom": 0.35}, "Sb–Si": {"least_angstrom": 2.59, "mean_angstrom": 2.88, "film_atoms": 8, "film_atoms_near_the_least": 4, "near_means_within_angstrom": 0.35}}, "in_the_top_angstrom_of_a_cell_of_the_bare_face": "3 Si", "area_angstrom2": 133.9, "film_principal_strains": [0.0728, -0.0382], "angle_as_laid_between_film_shortest_in_plane_bond_and_face_shortest_repeat_degrees": 21.5, "k_mesh": [4, 2, 1], "crystals": ["W₅Si₃ is indexed in I4/mcm, with a = 9.601 Å, c = 4.930 Å, as DFT relaxed it. It started from the Materials Project's entry mp-31219, which PET-MAD relaxed first.", "Sb is indexed in R-3m, with a = 4.328 Å, c = 11.344 Å, as DFT relaxed it. It started from the Crystallography Open Database's entry 9009655, which PET-MAD relaxed first."], "structure_relaxed_by_PET_MAD": {"cell_angstrom": [[-5.54, 4.634, 0.0], [-12.271, -13.903, 0.0], [0.0, 0.0, 34.964]], "elements": ["W", "W", "W", "W", "W", "W", "W", "W", "Si", "Si", "Si", "Si", "W", "W", "W", "W", "W", "W", "W", "W", "Si", "Si", "Si", "Si", "Si", "Si", "Si", "Si", "W", "W", "W", "W", "W", "W", "W", "W", "W", "W", "W", "W", "W", "W", "W", "W", "Si", "Si", "Si", "Si", "W", "W", "W", "W", "W", "W", "W", "W", "Si", "Si", "Si", "Si", "Si", "Si", "Si", "Si", "W", "W", "W", "W", "W", "W", "W", "W", "Si", "Si", "Si", "Si", "W", "W", "W", "W", "W", "W", "W", "W", "Si", "Si", "Si", "Si", "Si", "Si", "Si", "Si", "W", "W", "W", "W", "W", "W", "W", "W", "W", "W", "W", "W", "W", "W", "W", "W", "Si", "Si", "Si", "Si", "W", "W", "W", "W", "W", "W", "W", "W", "Si", "Si", "Si", "Si", "Si", "Si", "Si", "Si", "Sb", "Sb", "Sb", "Sb", "Sb", "Sb", "Sb", "Sb", "Sb", "Sb", "Sb", "Sb", "Sb", "Sb", "Sb", "Sb", "Sb", "Sb", "Sb", "Sb", "Sb", "Sb", "Sb", "Sb", "Sb", "Sb", "Sb", "Sb", "Sb", "Sb", "Sb", "Sb", "Sb", "Sb", "Sb", "Sb", "Sb", "Sb", "Sb", "Sb", "Sb", "Sb", "Sb", "Sb", "Sb", "Sb", "Sb", "Sb"], "positions_angstrom": [[-14.151, -5.353, 5.769], [-6.928, -5.353, 5.769], [-15.834, -9.987, 5.769], [-5.246, -0.719, 5.769], [-11.727, -6.233, 5.77], [-10.044, -1.599, 5.77], [-13.41, -10.868, 5.77], [-2.821, -1.599, 5.77], [-13.779, -8.111, 5.5], [-12.096, -3.477, 5.5], [-3.191, 1.157, 5.5], [-4.874, -3.477, 5.5], [-11.512, -8.934, 6.568], [-9.829, -4.3, 6.568], [-0.924, 0.335, 6.568], [-8.146, 0.335, 6.568], [-16.044, -7.289, 6.569], [-8.822, -7.289, 6.569], [-5.456, 1.98, 6.569], [-7.139, -2.654, 6.569], [-9.559, -9.644, 7.984], [-7.876, -5.01, 7.984], [-16.781, -9.644, 7.984], [-6.193, -0.375, 7.984], [-10.774, -6.577, 7.984], [-9.092, -1.943, 7.984], [-12.457, -11.211, 7.984], [-1.869, -1.943, 7.984], [-13.359, -6.959, 7.965], [-11.676, -2.325, 7.965], [-2.771, 2.309, 7.965], [-4.454, -2.325, 7.965], [-14.196, -9.26, 7.967], [-12.513, -4.625, 7.967], [-3.608, 0.009, 7.967], [-5.29, -4.625, 7.967], [-16.016, -7.298, 9.3], [-8.794, -7.298, 9.3], [-5.428, 1.971, 9.3], [-7.111, -2.663, 9.3], [-11.54, -8.922, 9.299], [-9.858, -4.288, 9.299], [-0.952, 0.346, 9.299], [-8.175, 0.346, 9.299], [-13.778, -8.109, 10.248], [-12.095, -3.475, 10.248], [-3.19, 1.16, 10.248], [-4.873, -3.475, 10.248], [-11.65, -6.26, 10.334], [-9.967, -1.626, 10.334], [-13.333, -10.895, 10.334], [-2.744, -1.626, 10.334], [-14.224, -5.326, 10.335], [-7.002, -5.326, 10.335], [-15.907, -9.96, 10.335], [-5.319, -0.691, 10.335], [-9.326, -5.793, 11.352], [-7.643, -1.159, 11.352], [-11.009, -10.427, 11.352], [-5.96, 3.476, 11.352], [-10.168, -8.11, 11.352], [-8.485, -3.476, 11.352], [-11.85, -12.744, 11.352], [-6.802, 1.159, 11.352], [-15.071, -7.638, 12.368], [-7.849, -7.641, 12.378], [-4.48, 1.626, 12.365], [-6.166, -3.011, 12.365], [-12.487, -8.576, 12.372], [-10.806, -3.943, 12.372], [-1.896, 0.69, 12.365], [-3.581, -3.948, 12.366], [-12.938, -5.788, 12.457], [-5.722, -5.806, 12.457], [-14.616, -10.421, 12.451], [-4.036, -1.171, 12.453], [-10.688, -6.602, 13.402], [-9.003, -1.981, 13.399], [-12.359, -11.24, 13.388], [-1.783, -1.978, 13.391], [-9.645, -9.602, 13.406], [-7.97, -4.98, 13.408], [-16.871, -9.609, 13.39], [-6.283, -0.344, 13.393], [-15.912, -7.331, 14.796], [-8.729, -7.32, 14.811], [-5.353, 1.94, 14.758], [-7.015, -2.706, 14.784], [-11.607, -8.874, 14.768], [-9.949, -4.273, 14.786], [-1.037, 0.365, 14.767], [-8.255, 0.374, 14.77], [-14.204, -9.269, 14.729], [-12.531, -4.63, 14.734], [-3.608, -0.008, 14.713], [-5.293, -4.639, 14.713], [-13.36, -6.948, 14.721], [-6.148, -6.952, 14.738], [-15.038, -11.584, 14.709], [-4.449, -2.321, 14.734], [-9.62, -9.635, 16.171], [-7.923, -4.985, 16.183], [-16.809, -9.632, 16.12], [-6.221, -0.361, 16.128], [-10.747, -6.561, 16.218], [-9.049, -1.965, 16.13], [-12.417, -11.221, 16.102], [-1.831, -1.97, 16.157], [-12.968, -5.812, 17.122], [-5.693, -5.765, 17.095], [-14.619, -10.428, 17.149], [-4.028, -1.175, 17.156], [-12.553, -8.57, 17.048], [-10.842, -3.908, 17.136], [-1.937, 0.695, 17.079], [-3.567, -3.937, 17.111], [-15.058, -7.629, 17.227], [-7.85, -7.641, 17.192], [-4.424, 1.617, 17.049], [-6.1, -3.059, 17.159], [-10.207, -8.136, 18.186], [-8.555, -3.445, 18.205], [-11.904, -12.731, 18.126], [-6.702, 1.143, 18.204], [-9.305, -5.792, 18.263], [-7.594, -1.203, 18.106], [-11.156, -10.401, 18.207], [-5.93, 3.479, 18.149], [-14.874, -7.227, 20.136], [-16.179, -3.278, 20.758], [-17.859, -10.409, 20.753], [-19.102, -6.462, 20.32], [-20.841, -13.733, 20.163], [-22.016, -9.698, 20.39], [-24.399, -17.355, 19.739], [-24.367, -12.85, 19.93], [-18.672, -4.109, 21.98], [-14.023, -4.867, 21.667], [-21.391, -7.402, 22.0], [-17.169, -7.868, 21.923], [-24.369, -10.648, 21.834], [-20.278, -11.293, 22.05], [-27.658, -14.472, 20.801], [-23.373, -15.163, 21.38], [-16.413, -5.548, 24.172], [-12.109, -6.127, 24.172], [-19.481, -9.024, 24.172], [-15.177, -9.603, 24.172], [-22.549, -12.5, 24.172], [-18.245, -13.079, 24.172], [-25.616, -15.975, 24.172], [-21.313, -16.555, 24.172], [-14.567, -7.093, 25.682], [-15.802, -3.038, 25.682], [-17.634, -10.569, 25.682], [-18.87, -6.514, 25.682], [-20.702, -14.044, 25.682], [-21.938, -9.989, 25.682], [-23.77, -17.52, 25.682], [-25.006, -13.465, 25.682], [-18.26, -4.003, 27.954], [-13.956, -4.583, 27.954], [-21.327, -7.479, 27.954], [-17.024, -8.058, 27.954], [-24.395, -10.955, 27.954], [-20.092, -11.534, 27.954], [-27.463, -14.431, 27.954], [-23.159, -15.01, 27.954], [-16.413, -5.548, 29.464], [-12.109, -6.127, 29.464], [-19.481, -9.024, 29.464], [-15.177, -9.603, 29.464], [-22.549, -12.5, 29.464], [-18.245, -13.079, 29.464], [-25.616, -15.975, 29.464], [-21.313, -16.555, 29.464]]}, "structure_relaxed_by_DFT": {"cell_angstrom": [[-5.54, 4.634, 0.0], [-12.271, -13.903, 0.0], [0.0, 0.0, 34.964]], "elements": ["W", "W", "W", "W", "W", "W", "W", "W", "Si", "Si", "Si", "Si", "W", "W", "W", "W", "W", "W", "W", "W", "Si", "Si", "Si", "Si", "Si", "Si", "Si", "Si", "W", "W", "W", "W", "W", "W", "W", "W", "W", "W", "W", "W", "W", "W", "W", "W", "Si", "Si", "Si", "Si", "W", "W", "W", "W", "W", "W", "W", "W", "Si", "Si", "Si", "Si", "Si", "Si", "Si", "Si", "W", "W", "W", "W", "W", "W", "W", "W", "Si", "Si", "Si", "Si", "W", "W", "W", "W", "W", "W", "W", "W", "Si", "Si", "Si", "Si", "Si", "Si", "Si", "Si", "W", "W", "W", "W", "W", "W", "W", "W", "W", "W", "W", "W", "W", "W", "W", "W", "Si", "Si", "Si", "Si", "W", "W", "W", "W", "W", "W", "W", "W", "Si", "Si", "Si", "Si", "Si", "Si", "Si", "Si", "Sb", "Sb", "Sb", "Sb", "Sb", "Sb", "Sb", "Sb", "Sb", "Sb", "Sb", "Sb", "Sb", "Sb", "Sb", "Sb", "Sb", "Sb", "Sb", "Sb", "Sb", "Sb", "Sb", "Sb", "Sb", "Sb", "Sb", "Sb", "Sb", "Sb", "Sb", "Sb", "Sb", "Sb", "Sb", "Sb", "Sb", "Sb", "Sb", "Sb", "Sb", "Sb", "Sb", "Sb", "Sb", "Sb", "Sb", "Sb"], "positions_angstrom": [[-14.151, -5.353, 5.769], [-6.928, -5.353, 5.769], [-15.834, -9.987, 5.769], [-5.246, -0.719, 5.769], [-11.727, -6.233, 5.77], [-10.044, -1.599, 5.77], [-13.41, -10.868, 5.77], [-2.821, -1.599, 5.77], [-13.779, -8.111, 5.5], [-12.096, -3.477, 5.5], [-3.191, 1.157, 5.5], [-4.874, -3.477, 5.5], [-11.512, -8.934, 6.568], [-9.829, -4.3, 6.568], [-0.924, 0.335, 6.568], [-8.146, 0.335, 6.568], [-16.044, -7.289, 6.569], [-8.822, -7.289, 6.569], [-5.456, 1.98, 6.569], [-7.139, -2.654, 6.569], [-9.559, -9.644, 7.984], [-7.876, -5.01, 7.984], [-16.781, -9.644, 7.984], [-6.193, -0.375, 7.984], [-10.774, -6.577, 7.984], [-9.092, -1.943, 7.984], [-12.457, -11.211, 7.984], [-1.869, -1.943, 7.984], [-13.359, -6.959, 7.965], [-11.676, -2.325, 7.965], [-2.771, 2.309, 7.965], [-4.454, -2.325, 7.965], [-14.196, -9.26, 7.967], [-12.513, -4.625, 7.967], [-3.608, 0.009, 7.967], [-5.29, -4.625, 7.967], [-16.016, -7.298, 9.3], [-8.794, -7.298, 9.3], [-5.428, 1.971, 9.3], [-7.111, -2.663, 9.3], [-11.54, -8.922, 9.299], [-9.858, -4.288, 9.299], [-0.952, 0.346, 9.299], [-8.175, 0.346, 9.299], [-13.778, -8.109, 10.248], [-12.095, -3.475, 10.248], [-3.19, 1.16, 10.248], [-4.873, -3.475, 10.248], [-11.65, -6.26, 10.334], [-9.967, -1.626, 10.334], [-13.333, -10.895, 10.334], [-2.744, -1.626, 10.334], [-14.224, -5.326, 10.335], [-7.002, -5.326, 10.335], [-15.907, -9.96, 10.335], [-5.319, -0.691, 10.335], [-9.326, -5.793, 11.352], [-7.643, -1.159, 11.352], [-11.009, -10.427, 11.352], [-5.96, 3.476, 11.352], [-10.168, -8.11, 11.352], [-8.485, -3.476, 11.352], [-11.85, -12.744, 11.352], [-6.802, 1.159, 11.352], [-15.069, -7.64, 12.354], [-7.841, -7.641, 12.366], [-4.478, 1.624, 12.36], [-6.158, -3.008, 12.358], [-12.498, -8.574, 12.37], [-10.811, -3.931, 12.364], [-1.905, 0.684, 12.35], [-3.592, -3.946, 12.358], [-12.934, -5.785, 12.467], [-5.723, -5.8, 12.468], [-14.614, -10.409, 12.454], [-4.039, -1.176, 12.459], [-10.69, -6.6, 13.39], [-9.005, -1.982, 13.377], [-12.368, -11.241, 13.366], [-1.791, -1.981, 13.378], [-9.642, -9.606, 13.388], [-7.972, -4.98, 13.39], [-16.866, -9.61, 13.374], [-6.282, -0.347, 13.377], [-15.912, -7.324, 14.761], [-8.73, -7.308, 14.766], [-5.358, 1.939, 14.724], [-7.022, -2.718, 14.755], [-11.596, -8.87, 14.736], [-9.959, -4.283, 14.759], [-1.032, 0.373, 14.726], [-8.256, 0.389, 14.746], [-14.199, -9.274, 14.741], [-12.54, -4.63, 14.747], [-3.62, -0.008, 14.719], [-5.29, -4.643, 14.728], [-13.358, -6.948, 14.737], [-6.139, -6.954, 14.755], [-15.035, -11.58, 14.704], [-4.458, -2.314, 14.747], [-9.622, -9.625, 16.152], [-7.929, -4.975, 16.156], [-16.812, -9.632, 16.101], [-6.234, -0.37, 16.109], [-10.756, -6.549, 16.181], [-9.052, -1.955, 16.076], [-12.405, -11.219, 16.076], [-1.843, -1.98, 16.114], [-12.978, -5.813, 17.103], [-5.704, -5.76, 17.094], [-14.627, -10.448, 17.131], [-4.028, -1.167, 17.148], [-12.575, -8.571, 17.006], [-10.852, -3.909, 17.125], [-1.932, 0.7, 17.019], [-3.587, -3.93, 17.098], [-15.092, -7.636, 17.199], [-7.896, -7.599, 17.122], [-4.416, 1.607, 16.992], [-6.112, -3.052, 17.126], [-10.246, -8.126, 18.151], [-8.589, -3.413, 18.136], [-11.928, -12.734, 18.091], [-6.696, 1.141, 18.152], [-9.33, -5.762, 18.246], [-7.618, -1.211, 18.063], [-11.164, -10.401, 18.176], [-5.948, 3.475, 18.092], [-14.775, -7.325, 20.008], [-15.996, -3.322, 20.725], [-17.815, -10.439, 20.651], [-18.963, -6.493, 20.102], [-20.876, -13.715, 20.043], [-22.056, -9.768, 20.187], [-24.322, -17.255, 19.541], [-24.457, -12.896, 19.896], [-18.555, -4.158, 21.817], [-13.746, -4.948, 21.368], [-21.344, -7.477, 21.777], [-17.124, -7.915, 21.819], [-24.398, -10.66, 21.739], [-20.292, -11.315, 21.881], [-27.334, -14.598, 20.87], [-23.323, -15.154, 21.295], [-16.353, -5.562, 23.938], [-12.049, -6.142, 23.938], [-19.42, -9.038, 23.938], [-15.117, -9.618, 23.938], [-22.488, -12.514, 23.938], [-18.185, -13.093, 23.938], [-25.556, -15.99, 23.938], [-21.252, -16.569, 23.938], [-14.506, -7.107, 25.448], [-15.742, -3.052, 25.448], [-17.574, -10.583, 25.448], [-18.81, -6.528, 25.448], [-20.642, -14.059, 25.448], [-21.878, -10.004, 25.448], [-23.71, -17.534, 25.448], [-24.945, -13.48, 25.448], [-18.199, -4.018, 27.719], [-13.896, -4.597, 27.719], [-21.267, -7.494, 27.719], [-16.963, -8.073, 27.719], [-24.335, -10.969, 27.719], [-20.031, -11.548, 27.719], [-27.403, -14.445, 27.719], [-23.099, -15.024, 27.719], [-16.353, -5.562, 29.23], [-12.049, -6.142, 29.23], [-19.42, -9.038, 29.23], [-15.117, -9.618, 29.23], [-22.488, -12.514, 29.23], [-18.185, -13.093, 29.23], [-25.556, -15.99, 29.23], [-21.252, -16.569, 29.23]]}, "work_of_adhesion_is_capped": "The calculated work to part is larger than the metal's own work of cohesion, so the work of adhesion is the latter. The work to part is the interface's, and a margin of under about 0.1 J/m² doesn't settle which would break first.", "run_times": ["search of a film's placings with PET-MAD (176 atoms): 290 s on 16 vCPUs (AMD EPYC).", "r²SCAN+rVV10 relaxation of a slab (176 atoms): 550 s on 60 vCPUs (AMD EPYC).", "r²SCAN+rVV10 relaxation of a slab, 4 runs (48 to 128 atoms): 44 to 695 s each on 16 vCPUs (AMD EPYC, Intel Xeon)."]}